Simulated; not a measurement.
{"formula": "Ba4B2ON4", "space_group": "Cmce", "property": "electric field gradients and quadrupole couplings", "method": {"name": "r²SCAN", "program": "dft", "known_error": "In our tests on 74 crystals, 83 quadrupole couplings of various elements lay typically 10% from the measured ones, and within 25% four times in five, though small ones can be far off."}, "notes": ["The gradients are for atoms at rest. Vzz is the tensor's principal value of largest size. A coupling is the size of eQVzz/h, for the isotope's tabulated quadrupole moment Q (Stone, IAEA, INDC(NDS)-0833, 2021). A site's number counts its element's sites in the structure's order.", "The remaining notes are on the crystal's structure and ground state.", "The gap in r²SCAN is typically 20 to 30% too narrow, by our tests."], "structure": {"cell": {"a": 15.812, "b": 7.295, "c": 7.323}, "sites": [["Ba", "8d", 0.1741, 0, 0], ["Ba", "8f", 0, 0.1937, 0.3064], ["B", "8d", 0.3623, 0, 0], ["O", "4a", 0, 0, 0], ["N", "16g", 0.1342, 0.1299, 0.6289]], "relaxed_in": "r²SCAN", "starting_structure": "a measured one from the Crystallography Open Database"}, "values": {"sites": {"Ba1": {"Vzz_1e21_V_per_m2": -2.29, "asymmetry": 0.73, "isotope": "137Ba", "quadrupole_coupling_size_MHz": 13.1, "highest_NQR_line_MHz": 7.11}, "Ba2": {"Vzz_1e21_V_per_m2": -14.2, "asymmetry": 0.64, "isotope": "137Ba", "quadrupole_coupling_size_MHz": 81.1, "highest_NQR_line_MHz": 43.2}, "B": {"Vzz_1e21_V_per_m2": -3.4, "asymmetry": 0.03, "Vzz_axis": "towards a neighbouring N", "isotope": "11B", "quadrupole_coupling_size_MHz": 3.33, "highest_NQR_line_MHz": 1.67}, "O": {"Vzz_1e21_V_per_m2": 1.49, "asymmetry": 0.09, "isotope": "17O", "quadrupole_coupling_size_MHz": 0.925, "highest_NQR_line_MHz": 0.277}, "N": {"Vzz_1e21_V_per_m2": -1.76, "asymmetry": 0.61, "isotope": "14N", "quadrupole_coupling_size_MHz": 0.871, "highest_NQR_line_MHz": 0.787}}}, "ground_state": {"method": "r²SCAN", "program": "dft", "energy_above_hull_meV_per_atom": 0, "magnetic_order": "none"}, "notes_on_the_results": {"notes": ["By Löwdin's projections, B's p orbital along the axis of Vzz holds 0.81 electrons, and the two across it 0.71 each on average. These counts move charge from anions to cations, so they compare only between sites with like neighbours, and to about 0.03 electron. So small an imbalance says little about the gradient."]}, "run_times": {"this_property": ["r²SCAN single point with electric field gradients (22 atoms, 90 k-points): 28 s on 4 vCPUs (AMD EPYC).", "r²SCAN single point (22 atoms, 90 k-points): 40 s on 4 vCPUs (AMD EPYC).", "Together these used 4.5 vCPU-minutes."]}}